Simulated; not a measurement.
{"formula": "BaLaAgO3", "space_group": "P2_1/m", "property": "phonon spectrum", "method": {"name": "harmonic phonons by finite displacements in r²SCAN", "program": "The DFT code for the forces and phonopy 4.13 for the interpolation, with our own scripts for the force constants and sums", "known_error": "In our tests of r²SCAN on insulators without moments, the highest optical frequency at Γ, without any longitudinal shift, was typically 1.3% from the measured one (91 crystals) and the entropy at 298 K 1.2% (62), with nine in ten within about 6 and 4%, but one soft polar mode was 30% too low."}, "notes": ["The force constants are from frozen waves at 8 distinct wavevectors, on a superlattice that is at least 7 Å across.", "The LO–TO splitting is from Born charges and ε∞ found by perturbation theory with r²SCAN.", "The optical frequencies at Γ are without the shift of the longitudinal modes.", "On a superlattice under 10 Å across the displacements may be off by 5% or more, since it has few of the long waves on which they rest.", "The sums over the modes are given whether or not the crystal survives to each temperature, and leave out anharmonicity and thermal expansion.", "An instability between the calculated wavevectors could be missed, as could a weak one to a uniform strain.", "The Debye temperature is that of a Debye spectrum with the same mean frequency, and can lie far from the usual one, which rests on the sound waves.", "The dispersion's lines are in the reciprocal axes of the conventional cell, and run from Γ up to the wave that doubles the primitive cell. A point with * is interpolated, which is least sure for the lowest branches, and can make a real mode imaginary. At ζ = 0 the longitudinal modes have their shift for that direction. On a superlattice under 10 Å across, a low mode with * can be off by half or more, as one was in our test of HfVGe.", "Wavevectors q are in the reciprocal axes of the conventional cell.", "The remaining notes are on the crystal's structure and ground state.", "r²SCAN puts Cu's and Ag's filled d levels too high, so such a compound's gap is typically 0.8 to 1.5 eV too narrow, and can close."], "values": {"has_imaginary_modes": false, "highest_frequency_cm-1": 601, "optical_frequencies_at_gamma_cm-1": [42, 48, 52, 61, 65, 69, 70, 80, 82, 94, 96, 145, 149, 157, 169, 181, 209, 235, 235, 267, 269, 273, 298, 298, 299, 304, 325, 410, 431, 477, 506, 555, 559], "highest_longitudinal_frequency_at_gamma_cm-1": 600, "frequencies_at_zone_boundary_cm-1": {"q = (0, 0, 1/2)": [20, 20, 37, 42, 46, 50, 67, 69, 79, 84, 86, 88, 91, 98, 103, 147, 160, 178, 192, 207, 231, 233, 268, 274, 282, 291, 295, 298, 311, 401, 433, 436, 483, 502, 557, 601], "q = (1/2, 0, 0)": [27, 37, 41, 44, 58, 61, 63, 70, 83, 83, 86, 87, 89, 126, 129, 152, 157, 161, 186, 202, 226, 241, 254, 267, 277, 277, 296, 298, 374, 377, 433, 453, 493, 507, 545, 553], "q = (0, 1/2, 1/2)": [37, 37, 47, 47, 66, 66, 79, 79, 99, 99, 108, 108, 118, 118, 157, 157, 179, 179, 210, 210, 241, 241, 255, 255, 287, 287, 321, 321, 359, 359, 429, 429, 484, 484, 516, 516], "q = (1/2, 0, 1/2)": [38, 40, 43, 45, 51, 59, 67, 73, 78, 83, 86, 91, 91, 126, 128, 132, 148, 174, 186, 206, 229, 249, 263, 266, 270, 274, 298, 302, 366, 387, 433, 435, 485, 520, 542, 562], "q = (1/2, 1/2, 1/2)": [38, 38, 52, 52, 60, 60, 71, 71, 84, 84, 98, 98, 112, 112, 166, 166, 185, 185, 213, 213, 238, 238, 268, 268, 274, 274, 320, 320, 354, 354, 428, 428, 486, 486, 517, 517], "q = (1/2, 1/2, 0)": [40, 40, 49, 49, 63, 63, 84, 84, 88, 88, 104, 104, 108, 108, 150, 150, 186, 186, 215, 215, 229, 229, 268, 268, 274, 274, 320, 320, 364, 364, 426, 426, 492, 492, 510, 510], "q = (0, 1/2, 0)": [44, 44, 52, 52, 66, 66, 82, 82, 98, 98, 107, 107, 118, 118, 152, 152, 179, 179, 213, 213, 238, 238, 258, 258, 289, 289, 316, 316, 361, 361, 430, 430, 489, 489, 510, 510]}, "dispersion_cm-1": {"(ζ, 0, 0)": {"ζ = 0": [0, 0, 0, 42, 48, 52, 61, 65, 69, 70, 80, 84, 94, 96, 146, 157, 169, 180, 181, 209, 235, 255, 267, 269, 273, 298, 299, 304, 324, 381, 431, 454, 477, 506, 557, 559], "ζ = 1/4*": [16, 22, 39, 49, 49, 59, 60, 70, 72, 75, 81, 91, 92, 97, 145, 155, 165, 169, 183, 205, 231, 250, 260, 273, 275, 277, 297, 302, 348, 384, 433, 453, 484, 508, 548, 559], "ζ = 1/2": [27, 37, 41, 44, 58, 61, 63, 70, 83, 83, 86, 87, 89, 126, 129, 152, 157, 161, 186, 202, 226, 241, 254, 267, 277, 277, 296, 298, 374, 377, 433, 453, 493, 507, 545, 553]}, "(0, ζ, 0)": {"ζ = 0": [0, 0, 0, 42, 48, 52, 61, 65, 69, 70, 81, 84, 94, 96, 145, 149, 157, 169, 209, 235, 235, 261, 267, 269, 273, 298, 298, 299, 325, 410, 423, 431, 477, 506, 555, 559], "ζ = 1/4*": [36, 40, 46, 54, 56, 62, 70, 72, 83, 87, 90, 106, 123, 128, 140, 143, 158, 170, 209, 237, 241, 245, 259, 272, 290, 299, 307, 314, 334, 389, 408, 439, 477, 498, 530, 534], "ζ = 1/2": [44, 44, 52, 52, 66, 66, 82, 82, 98, 98, 107, 107, 118, 118, 152, 152, 179, 179, 213, 213, 238, 238, 258, 258, 289, 289, 316, 316, 361, 361, 430, 430, 489, 489, 510, 510]}, "(0, 0, ζ)": {"ζ = 0": [0, 0, 0, 42, 48, 52, 61, 67, 69, 70, 80, 82, 94, 96, 148, 157, 166, 169, 181, 209, 235, 236, 267, 269, 273, 298, 299, 303, 304, 397, 431, 436, 479, 506, 559, 600], "ζ = 1/4*": [12, 12, 40, 42, 46, 49, 54, 70, 75, 75, 82, 83, 92, 96, 133, 146, 162, 179, 185, 208, 232, 235, 267, 271, 277, 294, 297, 302, 308, 399, 432, 436, 481, 504, 558, 601], "ζ = 1/2": [20, 20, 37, 42, 46, 50, 67, 69, 79, 84, 86, 88, 91, 98, 103, 147, 160, 178, 192, 207, 231, 233, 268, 274, 282, 291, 295, 298, 311, 401, 433, 436, 483, 502, 557, 601]}}, "density_of_states": {"bin_width_cm-1": 40, "percent_of_modes": [4, 19, 15, 8, 5, 8, 10, 9, 3, 3, 5, 1, 7, 3, 1, 0]}, "mean_frequency_cm-1": 220, "mean_frequency_by_element_cm-1": {"Ag": 102, "Ba": 95, "La": 130, "O": 330}, "debye_temperature_of_the_mean_frequency_K": 422, "widest_gap_cm-1": 22, "branch_groups": [{"branches": 32, "range_cm-1": [0, 454], "kinetic_energy_percent": {"O": 45, "Ba": 19, "La": 19, "Ag": 18}}, {"branches": 4, "range_cm-1": [476, 601], "kinetic_energy_percent": {"O": 92}}], "zero_point_energy_meV_per_atom": 40.9, "vibrational_free_energy_meV_per_atom": {"50 K": 40, "100 K": 35, "200 K": 16, "298 K": -13, "600 K": -141, "1000 K": -371}, "vibrational_entropy_J_per_K_mol_atoms": {"50 K": 5.1, "100 K": 12.4, "200 K": 23.9, "298 K": 32.2, "600 K": 48.5, "1000 K": 61.0}, "isochoric_heat_capacity_J_per_K_mol_atoms": {"50 K": 7.7, "100 K": 13.5, "200 K": 19.6, "298 K": 22.1, "600 K": 24.1, "1000 K": 24.6}, "isochoric_specific_heat_at_298_K_J_per_g_K": 0.306, "mean_on_site_force_constant_N_per_m": {"Ag": 143, "Ba": 103, "La": 178, "O": 117}, "rms_displacement_along_one_axis_at_298_K_Å": {"Ag": 0.138, "Ba": 0.124, "La": 0.095, "O": 0.115}, "rms_displacement_along_one_axis_at_0_K_Å": {"Ag": 0.048, "Ba": 0.042, "La": 0.035, "O": 0.063}, "rms_displacement_by_axis_at_298_K_Å": {"Ag": {"a": 0.156, "b": 0.151, "c": 0.103}, "Ba": {"a": 0.116, "b": 0.101, "c": 0.153}, "La": {"a": 0.101, "b": 0.085, "c": 0.092}, "O": {"a": 0.124, "b": 0.111, "c": 0.109}}}, "structure": {"cell": {"a": 7, "b": 3.85, "c": 9.408, "beta": 104.71}, "sites": [["Ag", "2e", 0.2066, 0.25, 0.0036], ["Ba", "2e", 0.4658, 0.25, 0.6853], ["La", "2e", 0.0314, 0.25, 0.3339], ["O", "2e", 0.151, 0.25, 0.7802], ["O", "2e", 0.299, 0.25, 0.2274], ["O", "2e", 0.799, 0.25, 0.5005]], "relaxed_in": "r²SCAN", "starting_structure": "a calculated one from the Alexandria database"}, "ground_state": {"method": "r²SCAN", "program": "dft", "energy_above_hull_meV_per_atom": 47, "magnetic_order": "none"}, "notes_on_the_results": {"notes": ["The zone's boundary is listed only where a wave doubles the cell. The softest mode there has 44% of its kinetic energy on La, 42% on Ba and 15% on O, and moves the atoms mostly along b."]}, "run_times": {"this_property": ["r²SCAN single point, 25 runs (12 atoms, 96 k-points): 22 to 40 s each on 4 vCPUs (AMD EPYC), summing to 14 min.", "r²SCAN single point, 72 runs (24 atoms, 48 k-points): 16 to 65 s each on 16 vCPUs, summing to 29 min.", "r²SCAN DFPT permittivity and Born charges with their ground state (12 atoms, 36 k-points, further k-points of its own for the field's response): 15 s on 16 vCPUs (AMD EPYC).", "phonopy, phonon spectrum and thermal properties from given force constants (12 atoms): 3 s on 4 vCPUs (AMD EPYC).", "phonopy, phonon density of states from given force constants (12 atoms): 2 s on 4 vCPUs (AMD EPYC).", "phonopy, phonon dispersion from given force constants (12 atoms): 2 s on 4 vCPUs (AMD EPYC).", "Together these used 8.9 vCPU-hours."]}}